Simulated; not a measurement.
{"formula": "CsUVO6", "space_group": "P2_1/c", "property": "band gap", "method": {"name": "HSE06, without phonons or spin–orbit coupling, but for the values that name the coupling", "program": "dft", "known_error": ""}, "notes": ["The change that spin–orbit coupling makes to the gap is from HSE06 made self-consistent with it.", "HSE06's band edges weren't searched for again with the coupling, so its gap with that may really be narrower.", "Coordinates of k are in the reciprocal axes of the conventional cell."], "caution": "The crystal's structure or ground state is in some doubt; see the notes after the results.", "structure": {"cell": {"a": 7.443, "b": 8.424, "c": 10.529, "beta": 105.81}, "sites": [["Cs", "4e", 0.0378, 0.2306, 0.3641], ["U", "4e", 0.4873, 0.021, 0.1806], ["V", "4e", 0.3963, 0.6481, 0.9439], ["O", "4e", 0.1762, 0.6327, 0.9301], ["O", "4e", 0.2403, 0.0639, 0.1236], ["O", "4e", 0.2667, 0.023, 0.7613], ["O", "4e", 0.4234, 0.7091, 0.7841], ["O", "4e", 0.466, 0.0595, 0.3938], ["O", "4e", 0.4682, 0.6566, 0.5055]], "relaxed_in": "r²SCAN", "starting_structure": "a measured one from the Crystallography Open Database"}, "values": {"band_gap_eV": 3.91, "gap_type": "direct", "valence_top_at": "Γ", "conduction_bottom_at": "Γ", "least_direct_gap_eV": 3.91, "band_gap_with_spin_orbit_eV": 3.65, "least_direct_gap_with_spin_orbit_eV": 3.65}, "ground_state": {"method": "r²SCAN", "program": "dft", "energy_above_hull_meV_per_atom": 0, "band_gap_eV": 2.43, "band_gap_with_spin_orbit_eV": 2.06, "magnetic_order": "none"}, "notes_on_the_results": {"notes": ["The conduction bands are as low at the zone-boundary point k = (0.5, 0, 0), to within 0.01 eV.", "A uranyl group also absorbs light from about 2.5 eV (Skrodzki et al., 2018, Sci. Rep. 8, 11629), by an excitation within the group, which a band gap leaves out.", "The remaining notes are on the crystal's structure and ground state.", "Learned potentials relaxed some other structures of this formula and put them higher, and DFT didn't calculate them, so one may still be lower.", "The ground state's band edges weren't searched for again with spin–orbit coupling, so its gap with that may be too wide."]}, "run_times": {"this_property": ["HSE06 single point with band energies (36 atoms, 18 k-points, bands at 6 k-points): 6.0 min on 32 vCPUs (AMD EPYC).", "HSE06 single point with band energies (36 atoms, 6 k-points, bands at 1 k-point): 2.8 min on 16 vCPUs (AMD EPYC).", "HSE06+SOC single point with band energies (36 atoms, 6 k-points, bands at 1 k-point): 17 min on 32 vCPUs (AMD EPYC).", "Together these used 13 vCPU-hours."]}}